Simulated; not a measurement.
{"formula": "SrMnSnBr6", "space_group": "P-31c", "property": "band gap", "method": {"name": "HSE06, without phonons or spin–orbit coupling, but for the values that name the coupling", "program": "dft", "known_error": "We have no test on such magnets, and in our tests on 44 magnetic insulators of 3d metals HSE06 missed the measured gap by 0.7 eV on average."}, "notes": ["HSE06's band edges were sought on its k-mesh, at points where the ground state's bands lie at or near their edges, and where its own levels pointed to a narrower gap. So a place that symmetry doesn't fix is usually taken from those bands, and is only rough.", "Excitations within a partly filled d shell can absorb light far below this gap.", "That is with the moments along c, and is only an estimate, since a magnet's band edges may be other states in the two methods.", "Coordinates of k are in the reciprocal axes of the conventional cell.", "The remaining notes are on the crystal's structure and ground state.", "r²SCAN+U+rVV10 can choose the wrong magnetic order, or give one to a crystal that really has none."], "values": {"band_gap_eV": 3.52, "gap_type": "indirect, but nearly direct", "valence_top_at": "near k = (0.33, 0.33, 0.42)", "conduction_bottom_at": "near k = (0.67, −0.33, 0.48)", "least_direct_gap_eV": 3.53, "least_direct_gap_at": "near k = (0.67, −0.33, 0.48)", "band_gap_with_spin_orbit_eV": 3.32, "sizes_of_the_largest_moments_within_atomic_spheres_μB": {"Mn": 4.56}}, "structure": {"cell": {"a": 7.274, "c": 12.667}, "sites": [["Sr", "2c", "1/3", "2/3", 0.25], ["Mn", "2d", "2/3", "1/3", 0.25], ["Sn", "2b", 0, 0, 0], ["Br", "12i", 0.0347, 0.3627, 0.6253]], "relaxed_in": "r²SCAN+U+rVV10 (U = 1.7 eV on Mn)", "starting_structure": "a calculated one from the Alexandria database"}, "ground_state": {"method": "r²SCAN+U+rVV10", "program": "dft", "energy_above_hull_meV_per_atom": 62, "band_gap_eV": 3.02, "band_gap_with_spin_orbit_eV": 2.83, "magnetic_order": "antiferromagnetic"}, "notes_on_the_results": {"notes": ["At their nearest, the two edges' k-points lie 0.05 Å⁻¹ apart.", "The gap with spin–orbit coupling is HSE06's, less the 0.20 eV that the coupling takes from the gap in r²SCAN+U+rVV10 on this structure.", "The remaining notes are on the crystal's structure and ground state.", "The spins lie 7.3 Å or more apart and hardly couple, so they would be paramagnetic at all but the lowest temperatures."]}, "run_times": {"this_property": ["HSE06 single point with band energies (18 atoms, 12 k-points, bands at 4 k-points, spin-polarised): 2.6 min on 16 vCPUs (Intel Xeon).", "PBEsol+U single point (18 atoms, 2×2×2 k-mesh, spin-polarised): 7 s on 4 vCPUs (Intel Xeon).", "HSE06 single point (18 atoms, 12 k-points, spin-polarised): 46 s on 16 vCPUs (Intel Xeon).", "Together these used 55 vCPU-minutes."]}}